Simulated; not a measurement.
{"formula": "BaFe(AsO4)2", "space_group": "C2", "property": "phonon spectrum", "method": {"name": "harmonic phonons by finite displacements in r²SCAN+U", "program": "Our DFT code for the forces and phonopy 4.13 for the interpolation, with our own scripts for the force constants and sums", "known_error": "In our tests of r²SCAN, 11 of 136 crystals with a measured structure had an imaginary mode, and in 7 crystals whose lowest mode was at 20i to 73i cm⁻¹, VASP's lay within 9 cm⁻¹ of it."}, "notes": ["The force constants are from frozen waves at 6 distinct wavevectors, on a superlattice that is at least 9 Å across.", "The LO–TO splitting is from Born charges and ε∞ found by perturbation theory in our DFT code with PBEsol+U, on the crystal as relaxed in PBEsol+U, with a U of 3.5 eV on Fe, so the longitudinal modes and the highest frequency are less sure than the rest.", "The optical frequencies at Γ are without the shift of the longitudinal modes.", "The zone's boundary is listed only where a wave doubles the cell.", "The dispersion's lines are in the reciprocal axes of the conventional cell, and run from Γ up to the wave that doubles the primitive cell. A point with * is interpolated, which is least sure for the lowest branches, and can make a real mode imaginary. At ζ = 0 the longitudinal modes have their shift for that direction. On a superlattice under 10 Å across, a low mode with * can be off by half or more, as one was in our test of HfVGe.", "A negative frequency is an imaginary one.", "Wavevectors q are in the reciprocal axes of the conventional cell.", "The remaining notes are on the crystal's structure and ground state.", "In our tests on oxides, the gap in r²SCAN with a U missed measured ones by 0.5 eV on average, and was about as often too wide as too narrow.", "r²SCAN+U can choose the wrong magnetic order, or give one to a crystal that really has none."], "caution": "Some of these results are doubtful; see the notes after them.", "structure": {"cell": {"a": 8.504, "b": 5.015, "c": 8.554, "beta": 112.13}, "sites": [["Ba", "2a", 0, 0, 0], ["Fe", "2b", 0, 0.5409, 0.5], ["As", "4c", 0.2486, 0.512, 0.2814], ["O", "4c", 0.0635, 0.1911, 0.6358], ["O", "4c", 0.0888, 0.6532, 0.3218], ["O", "4c", 0.2019, 0.5392, 0.074], ["O", "4c", 0.2197, 0.6901, 0.6601]], "relaxed_in": "r²SCAN+U (U = 2.5 eV on Fe)", "starting_structure": "a calculated one from the Alexandria database"}, "values": {"has_imaginary_modes": true, "most_imaginary_frequency_cm-1": -37, "most_imaginary_at": "q = (1, 0, 0)", "highest_frequency_cm-1": 900, "optical_frequencies_at_gamma_cm-1": [-16, 50, 74, 86, 92, 114, 152, 182, 211, 212, 233, 249, 249, 270, 308, 314, 321, 337, 349, 362, 410, 417, 430, 450, 452, 693, 710, 807, 815, 821, 845, 849, 872], "highest_longitudinal_frequency_at_gamma_cm-1": 892, "frequencies_at_zone_boundary_cm-1": {"q = (1, 0, 0)": [-37, 63, 68, 80, 83, 99, 111, 136, 140, 166, 173, 196, 198, 225, 228, 248, 270, 285, 292, 322, 335, 357, 378, 400, 443, 456, 461, 470, 692, 712, 815, 819, 826, 845, 855, 896], "q = (0, 0, 1/2)": [-31, 30, 51, 58, 61, 83, 84, 93, 109, 150, 185, 200, 226, 231, 250, 254, 279, 302, 311, 321, 338, 350, 365, 413, 430, 446, 449, 450, 704, 710, 807, 818, 824, 849, 864, 874], "q = (1/2, 1/2, 1/2)": [-21, 55, 62, 75, 85, 98, 104, 136, 148, 160, 168, 201, 214, 222, 232, 251, 273, 278, 293, 320, 353, 369, 377, 399, 418, 453, 461, 473, 685, 720, 813, 819, 832, 850, 851, 893], "q = (1/2, 1/2, 0)": [46, 60, 66, 73, 88, 94, 105, 138, 147, 156, 170, 197, 221, 222, 229, 245, 276, 280, 296, 325, 346, 368, 374, 398, 425, 448, 456, 483, 686, 719, 814, 819, 834, 849, 853, 888], "q = (1, 0, 1/2)": [51, 63, 72, 82, 102, 104, 105, 137, 147, 149, 176, 194, 202, 207, 238, 250, 272, 282, 297, 328, 340, 355, 378, 400, 441, 442, 467, 479, 691, 713, 815, 823, 823, 848, 853, 900]}, "dispersion_cm-1": {"(ζ, 0, 0)": {"ζ = 0": [-16, 0, 0, 0, 50, 76, 86, 102, 115, 152, 182, 211, 214, 233, 249, 265, 280, 311, 314, 321, 343, 357, 362, 410, 430, 438, 452, 470, 704, 709, 807, 815, 842, 849, 858, 872], "ζ = 1/2*": [50, 52, 55, 64, 79, 92, 96, 104, 120, 153, 179, 197, 216, 238, 246, 255, 278, 287, 298, 325, 339, 353, 372, 410, 430, 449, 456, 472, 697, 713, 812, 816, 834, 846, 861, 883], "ζ = 1": [-37, 63, 68, 80, 83, 99, 111, 136, 140, 166, 173, 196, 198, 225, 228, 248, 270, 285, 292, 322, 335, 357, 378, 400, 443, 456, 461, 470, 692, 712, 815, 819, 826, 845, 855, 896]}, "(0, ζ, 0)": {"ζ = 0": [-16, 0, 0, 0, 50, 74, 92, 93, 114, 170, 182, 212, 213, 233, 249, 261, 270, 308, 318, 332, 337, 349, 374, 417, 423, 431, 450, 462, 693, 719, 815, 821, 831, 845, 853, 892], "ζ = 1/2*": [2, 51, 68, 68, 96, 101, 103, 121, 147, 157, 182, 187, 215, 222, 239, 245, 264, 284, 294, 326, 343, 369, 378, 396, 426, 449, 466, 470, 686, 719, 817, 823, 827, 848, 852, 890], "ζ = 1": [-37, 63, 68, 80, 83, 99, 111, 136, 140, 166, 173, 196, 198, 225, 228, 248, 270, 285, 292, 322, 335, 357, 378, 400, 443, 456, 461, 470, 692, 712, 815, 819, 826, 845, 855, 896]}, "(0, 0, ζ)": {"ζ = 0": [-16, 0, 0, 0, 50, 86, 90, 107, 120, 152, 182, 211, 213, 233, 249, 250, 271, 309, 314, 321, 338, 353, 362, 410, 430, 439, 451, 452, 699, 709, 807, 817, 824, 849, 859, 872], "ζ = 1/4*": [-24, 22, 30, 40, 59, 78, 92, 101, 114, 155, 183, 201, 217, 235, 249, 257, 270, 307, 312, 321, 338, 351, 364, 412, 430, 442, 450, 451, 702, 710, 807, 817, 824, 849, 861, 873], "ζ = 1/2": [-31, 30, 51, 58, 61, 83, 84, 93, 109, 150, 185, 200, 226, 231, 250, 254, 279, 302, 311, 321, 338, 350, 365, 413, 430, 446, 449, 450, 704, 710, 807, 818, 824, 849, 864, 874]}}, "density_of_states": {"bin_width_cm-1": 50, "percent_of_modes": [4, 13, 8, 7, 11, 9, 6, 7, 7, 6, 0, 0, 0, 3, 3, 0, 10, 6], "percent_imaginary": 0.5}, "mean_frequency_cm-1": null, "zero_point_energy_meV_per_atom": null, "vibrational_entropy_J_per_K_mol_atoms": null, "isochoric_heat_capacity_J_per_K_mol_atoms": null}, "ground_state": {"method": "r²SCAN+U", "program": "our DFT code", "energy_above_hull_meV_per_atom": 141, "magnetic_order": "ferromagnetic", "kind_of_order_is_decided_in_this_method": false}, "notes_on_the_results": {"notes": ["There are imaginary modes at 4 of the 6 wavevectors that were calculated. The lowest calculated mode is 37i cm⁻¹ at the zone-boundary point q = (1, 0, 0). It has 46% of its kinetic energy on O, 32% on Ba and 17% on As. O moves furthest. So the crystal would distort at 0 K, unless zero-point motion prevents it. Heat can make such a structure stable, which harmonic phonons can't show.", "The sums over the modes don't count as values, since they need every mode to be real. With every imaginary mode, which is 0.5% of all, taken as a real one of the same size, the sums over the zone give a mean frequency of 365 cm⁻¹, a zero-point energy of 67.9 meV per atom, and at 298 K an entropy of 23.1 and a heat capacity of 18.8 J/(K·mol of atoms). The lowest gap in the spectrum runs from 387 to 396 cm⁻¹.", "The forces are those of its calculated ferromagnetic order at 0 K.", "The remaining notes are on the crystal's structure and ground state.", "The crystal's relaxation began in space group R32 with 12 atoms in the primitive cell, and didn't keep that symmetry.", "The magnetic order is undecided, since the lowest states are too close to rank with confidence."]}, "run_times": {"this_property": ["Our DFT code, r²SCAN+U single point, 166 runs (spin-polarised): from 13 s (12 atoms, 192 k-points) to 2.6 min (24 atoms, 96 k-points) on 16 vCPUs, summing to 2.3 h.", "Our DFT code, PBEsol+U single point (12 atoms, 64 k-points, spin-polarised): 21 s on 4 vCPUs (Intel Xeon).", "Our DFT code, PBEsol+U single point (12 atoms, 256 k-points, spin-polarised): 37 s on 16 vCPUs (Intel Xeon).", "Our DFT code, PBEsol+U relaxation (12 atoms, 108 k-points, spin-polarised, 11 steps): 14 s on 16 vCPUs (AMD EPYC).", "Our DFT code, PBEsol+U single point with band energies, 3 runs (12 atoms, 256 k-points, spin-polarised): from 13 s (bands at 11 k-points) to 28 s (bands at 234 k-points) on 16 vCPUs (Intel Xeon), summing to 63 s.", "Our DFT code, PBEsol+U DFPT permittivity and Born charges with their ground state (12 atoms, 256 k-points, further k-points of its own for the field's response, spin-polarised): 3.1 min on 16 vCPUs (Intel Xeon).", "phonopy, phonon spectrum and thermal properties from given force constants (12 atoms): 4 s on 4 vCPUs (AMD EPYC).", "phonopy, phonon density of states from given force constants (12 atoms): 2 s on 4 vCPUs (AMD EPYC).", "phonopy, phonon dispersion from given force constants (12 atoms): 1 s on 4 vCPUs (AMD EPYC).", "Together these used 38 vCPU-hours."]}}